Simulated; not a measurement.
{"formula": "Er2CoSi2", "space_group": "C2/m", "property": "orbital make-up of the electronic states", "method": {"name": "r²SCAN, with Löwdin's projections of the states", "program": "our DFT code", "known_error": "In our tests on 61 crystals, our DFT code and VASP agreed within 0.05 eV on a centre and 1 point on a share nine times in ten, but another choice of orbitals often changes a share by 10 to 60% of itself, and typically moves a centre by 0.1 eV, or by 0.3 for an early metal's d and 0.7 for a metal's p."}, "notes": ["Our DFT code projects the states on free atoms' orbitals, made orthogonal by Löwdin's method, and our own script averages over energy, so counts and shares are approximate.", "A shell's centre is the mean energy of the middle 80% of its filled states, over all its element's atoms, and its marks are the means around their 10% and 90% points. Its count includes its share of the bonds, so a formally empty shell has one too.", "Energies are from the Fermi level, and states are counted down to −12 eV, or −17 for Er 5d and Si 3p. A shell may have gaps between its marks, so its centre is a mean and needn't be a level. Weight in a distant band can pull a mark far out, and the centre too.", "Densities of states are of both spins, and are converged to about 5%, except beside narrow peaks and in dips. Those at the Fermi level are averaged over about 0.1 eV, so beside a steep edge they take in its tail.", "The rest of the states lies in shells that aren't named, such as most elements' outer s, or in no orbital, as between the atoms. Most metals' empty p shells aren't projected on, so their neighbours' counts and shares take in part of that weight.", "The d shell of Er is wide enough to take in part of the neighbours' states, so its weight in the filled states and at the Fermi level can be too high.", "The remaining notes are on the crystal's structure and ground state.", "Er is calculated as trivalent, with its 4f electrons held in the core, so their moment and levels are left out. Its PAW file is pslibrary's, regenerated with an added f projector that was set by agreement with VASP.", "r²SCAN puts the magnetic metals Cr, Fe and Co too low in energy beside many of their compounds, so one that has been made can seem unstable, most of all where that element is among its competing phases.", "r²SCAN can give a metal moments that are too large, or that the real one lacks, and can choose the wrong order."], "caution": "The crystal's structure or ground state is in some doubt; see the notes after the results.", "structure": {"cell": {"a": 10.217, "b": 4.126, "c": 9.884, "beta": 119.07}, "sites": [["Er", "4i", 0.0025, 0, 0.3288], ["Er", "4i", 0.1876, 0, 0.1037], ["Co", "4i", 0.2713, 0, 0.6265], ["Si", "4i", 0.349, 0, 0.4346], ["Si", "4i", 0.4964, 0, 0.1254]], "relaxed_in": "r²SCAN", "starting_structure": "a measured one from the Crystallography Open Database"}, "values": {"filled_shells": {"Er 5d": {"electrons_per_atom": 2.2, "centre_eV": -2.46, "lower_mark_eV": -7.2, "upper_mark_eV": -0.4}, "Co 3d": {"electrons_per_atom": 7.9, "centre_eV": -1.93, "lower_mark_eV": -3.5, "upper_mark_eV": -0.7}, "Si 3p": {"electrons_per_atom": 3.0, "centre_eV": -2.93, "lower_mark_eV": -5.5, "upper_mark_eV": -1.0}}, "states_at_the_fermi_level_per_eV_per_atom": 0.4, "mean_states_per_eV_per_atom_in_ranges_from_the_fermi_level": {"−1.5 to 0 eV": 0.82, "−0.3 to 0 eV": 0.55, "0 to 0.3 eV": 0.42, "0 to 1.5 eV": 0.51}, "shares_at_the_fermi_level_percent": {"Er 5d": 50, "Co 3d": 28, "Si 3p": 15, "the rest": 7}, "states_at_the_fermi_level_per_eV_per_atom_of_its_element": {"Er 5d": 0.49, "Co 3d": 0.55, "Si 3p": 0.15}}, "ground_state": {"method": "r²SCAN", "program": "our DFT code", "energy_above_hull_meV_per_atom": 3, "magnetic_order_without_4f_moments": "ferrimagnetic"}, "notes_on_the_results": {"notes": ["Within 1.5 eV of the Fermi level the density of states, per eV and atom and averaged over about 0.1 eV, is highest (1.35) at −1.15 eV. Within 1.5 eV of the Fermi level it is lowest (0.38) at +0.05 eV.", "The remaining notes are on the crystal's structure and ground state.", "In its magnetic order, a distortion shifts atoms by up to 0.03 Å, which is averaged out in the structure that is given."]}, "run_times": {"this_property": ["Our DFT code, r²SCAN single point with density of states (20 atoms, 324 k-points, 1,792-point k-mesh for the density of states, spin-polarised): 6.1 min on 16 vCPUs (AMD EPYC)."]}}